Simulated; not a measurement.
{"subject": "A step of wet etching: the Si–O bond of Si(OH)₃–OSiF₃, attacked in water by HF, with 3 further water molecules", "context": "The cluster is a free molecule that stands for one site of SiO₂, with no lattice to hold it. The etchant is met in dilute HF. Clusters and etchants are crossed systematically, so this needn't be a workable etch, and one step's rate isn't a film's etch rate.", "cluster_smiles": "O[Si:1](O)(O)[O:2][Si](F)(F)F", "etchant_smiles": "[FH:3]", "numbered_atoms": "1 is the centre, 2 leaves it, and 3 or an atom like it attacks. Protons on N, O, S and halogens are free to move, so the names are of the starting forms.", "total_charge": 0, "method": {"search": "A learned potential (OrbMol-v2), with a correction for the solvent that we fitted to DFT, searched at random for the complexes, intermediates and saddles, with protons passing directly or by way of the other molecules. It kept only paths on which the named etchant breaks the named bond, though a water may bind the centre too, and which leave the cluster's other bonds whole. So an attack by another of the molecules, on another bond or on a capping group may be faster. Most of that search ran on a quicker network that we taught to copy the potential, which then refined the lowest. All structures are closed shells, so no path by way of radicals, or of the solid's own electrons and holes, was searched.", "structures_and_vibrations": "B3LYP-D4 in PySCF, in a C-PCM continuum of water with SMD's radii (but at least 2 Å for metals), then converged the lowest candidates, followed each saddle downhill to both its ends by relaxations in short steps, and gave the vibrations, by differences of its forces. Its basis is def2-SVP on H to F, and def2-TZVP on heavier atoms without the main groups' f functions, with diffuse functions on N, chalcogens and halogens. Every structure, vibration and energy here is from DFT or beyond. ", "energies": "Final energies are single points by PySCF, in the def2-TZVPD basis with density fitting, in SMD's continuum of water at 25 °C, with SMD18's radii for Br and I and at least 2 Å for each metal. Elements past Kr have def2's scalar-relativistic core potentials, and there is no other relativity, no spin–orbit coupling and no counterpoise correction. The second continuum is C-PCM, with 1.2 times the van der Waals radii (1.32 Å for H, and at least 2.4 Å for metals) and no surface tensions. The values in a vacuum are on the same structures. There most ions with two or more negative charges don't bind their last electrons, which only the basis holds in. CCSD(T) is a composite estimate of its basis limit in a vacuum, with ωB97M-V's solvation energy added: Hartree–Fock in quadruple zeta, MP2's correlation extrapolated from triple and quadruple zeta (both by PySCF), and Psi4's DLPNO-CCSD(T) less its local MP2 in triple zeta, with its normal cut-offs, but for a tight one on pairs and looser ones on triples. The bases are jun-cc-pV(n+d)Z for H, B to F and Al to Cl, cc-pwCVnZ for the d block, and aug-cc-pwCVnZ less its highest diffuse shell for the heavier p block, with core potentials from Cu on. The d block's outer cores and the heavier p block's d shells are correlated, and other cores are frozen. On 14 small reactions of ours, the local approximation was 0.014 eV (0.6% of their mean size) from canonical CCSD(T) on average, and at most 0.04 eV (3%), and bound every complex a little too weakly.", "charges_and_bond_orders": "Charges, Wiberg's bond orders (both in intrinsic atomic orbitals) and frontier levels are ωB97M-V's in SMD. Atoms are numbered by their lines in that point's own structure, and angles are in degrees.", "free_energies": "A free energy adds to each method's energy the zero-point and thermal terms of a rigid rotor and harmonic oscillator, with Grimme's free-rotor entropy for soft modes, at 1 mol/L. Each state is the lowest arrangement that was found for it, with no symmetry number or entropy of conformers, so values are for one bond. Changes of conformer and of hydrogen bonds, the moves of protons away from an intermediate's centre or within the reactants' and products' complexes, and a metal's uptake of water are all taken to be fast.", "barriers_and_rates": "The barrier is the largest rise in free energy along the path, from the separate reactants, their complex, or any intermediate that is reached before that rise's top. B3LYP-D4, with estimated thermal terms, judges which minima off the path are so reached. But where such a minimum seemed deep enough to raise the barrier, and its way in lay within about 30 kJ/mol of that top, ωB97M-V at 25 °C settles it for all methods. Every method's barrier is along the path that is lowest by ωB97M-V, which needn't be its own lowest. Rates are Eyring's, with no tunnelling or recrossing. The continuum is that of pure water at 25 °C at every temperature, which is a rough stand-in for a hot or concentrated bath, and its own entropy is counted in the energy. Bringing molecules together costs a gas's entropy here, so a barrier from the separate reactants probably grows too fast with temperature, by roughly 15 kJ/mol in 100 K, and these rates give no reliable activation energy."}, "known_errors": "These calculations missed their check against measurements, in every method. On 31 measured rates of molecules in water, ωB97M-V's barriers are 13 kJ/mol (17%) off on average, which is over a hundredfold in rate. It orders 49 of 53 clearly different pairs of molecules' rates rightly, but its differences are about as far off as the measured ones are large. Against 19 etch rates of Si, Ge and their compounds, each taken as one site's barrier, it's 27 kJ/mol (30%) off, and orders only 16 of 21 clear pairs rightly, so it doesn't predict selectivities. Its 22 activation energies are 30 kJ/mol (51%) too low on average. No molecule tested an oxidation, fluoride's attack on Si, or any bond of Si or Ge but Si–O, and nothing tested HfO₂, ZrO₂, a low-k film or any III–V compound but AlN. For Si–O bonds, ωB97M-V's barriers are 13 kJ/mol (19%) too high on average for four methylsiloxanes with H₃O⁺ and OH⁻, but 30 (30%) too low against six etch rates of silica. In our own tests, three new searches in place of the one, with an earlier and less thorough way of following them up, moved 102 barriers by 4 kJ/mol (6%) on average, 13 of them by over 10, and by at most 26. Converging and vibrating the structures again in a triple-zeta basis on every atom moved 21 smaller cases' barriers by 1.2 kJ/mol (1.4%) on average, and by at most 4. The forces leave out the grid's response. Adding it, on a finer grid, moved 34 structures' free energies by 0.3 kJ/mol on average (0.4% of a typical barrier), and by at most 3.", "separate_reactants": {"about": "The zero of every level is the cluster alone at 1 mol/L, and the etchant together with its waters at 1 mol/L, each in the continuum.", "cluster": {"centre": "Si2", "centre's_charge": 1.99, "centre's_neighbours": [{"atoms": "Si2–O5", "group": "O(Si), which leaves", "length_ang": 1.644, "bond_order": 0.64, "charge": -1.03, "hydrogen_bonds_accepted": 0}, {"atoms": "Si2–O1", "group": "OH", "length_ang": 1.629, "bond_order": 0.77, "charge": -0.91, "hydrogen_bonds_accepted": 0, "angle_from_the_leaving_atom": 103}, {"atoms": "Si2–O3", "group": "OH", "length_ang": 1.623, "bond_order": 0.77, "charge": -0.91, "hydrogen_bonds_accepted": 0, "angle_from_the_leaving_atom": 111}, {"atoms": "Si2–O4", "group": "OH", "length_ang": 1.623, "bond_order": 0.77, "charge": -0.91, "hydrogen_bonds_accepted": 0, "angle_from_the_leaving_atom": 111}], "highest_filled_eV": -11.769, "lowest_empty_eV": 0.443, "imaginary_modes_counted_as_real_per_cm": ["36i"]}, "etchant_with_its_waters": {"molecules": "HF + 3 H₂O", "highest_filled_eV": -11.694}}, "mechanism": "associative: the centre takes a new group, and the bond breaks afterwards", "lowest_path_found": [{"point": "the reactants' complex", "molecules": "Si₂H₃O₄F₃ + F⁻ + H₃O⁺ + 2 H₂O", "free_energy_at_25_C_kJ_per_mol": {"ωB97M-V": 20.0, "PBE0-D3(BJ)": 14.1, "r²SCAN-D4": 8.3, "LC-ωPBE-D3(BJ)": 19.5, "ωB97M-V in C-PCM": 26.7}, "energy_without_thermal_terms_by_ωB97M-V_kJ_per_mol": -38.8, "centre": "Si2", "centre's_charge": 1.97, "centre's_neighbours": [{"atoms": "Si2–O5", "group": "O(Si), which leaves", "length_ang": 1.645, "bond_order": 0.64, "charge": -1.02, "hydrogen_bonds_accepted": 0}, {"atoms": "Si2–O1", "group": "OH", "length_ang": 1.629, "bond_order": 0.76, "charge": -0.92, "hydrogen_bonds_accepted": 1, "angle_from_the_leaving_atom": 106}, {"atoms": "Si2–O3", "group": "OH", "length_ang": 1.621, "bond_order": 0.79, "charge": -0.93, "hydrogen_bonds_accepted": 0, "angle_from_the_leaving_atom": 111}, {"atoms": "Si2–O4", "group": "OH", "length_ang": 1.627, "bond_order": 0.77, "charge": -0.91, "hydrogen_bonds_accepted": 0, "angle_from_the_leaving_atom": 103}], "imaginary_modes_counted_as_real_per_cm": ["13i"]}, {"point": "saddle 1", "what": "Between the two ends of its descents, Si2–F10 forms, H17 moves from F10 to O13 and H23 moves from O13 to O12.", "unstable_mode_per_cm": "170i", "that_mode_mostly_changes": ["Si2–F10", "F10–H17"], "free_energy_at_25_C_kJ_per_mol": {"ωB97M-V": 40.9, "PBE0-D3(BJ)": 41.9, "r²SCAN-D4": 33.8, "LC-ωPBE-D3(BJ)": 42.9, "ωB97M-V in C-PCM": 50.4}, "energy_without_thermal_terms_by_ωB97M-V_kJ_per_mol": -20.3, "centre": "Si2", "centre's_charge": 1.93, "centre's_neighbours": [{"atoms": "Si2–O5", "group": "O(Si), which leaves", "length_ang": 1.677, "bond_order": 0.59, "charge": -1.02, "hydrogen_bonds_accepted": 0}, {"atoms": "Si2–O1", "group": "OH", "length_ang": 1.635, "bond_order": 0.76, "charge": -0.91, "hydrogen_bonds_accepted": 0, "angle_from_the_leaving_atom": 99}, {"atoms": "Si2–O3", "group": "OH", "length_ang": 1.65, "bond_order": 0.71, "charge": -0.88, "hydrogen_bonds_accepted": 1, "angle_from_the_leaving_atom": 98}, {"atoms": "Si2–O4", "group": "OH", "length_ang": 1.641, "bond_order": 0.75, "charge": -0.91, "hydrogen_bonds_accepted": 0, "angle_from_the_leaving_atom": 98}, {"atoms": "Si2–F10", "group": "F", "length_ang": 2.29, "bond_order": 0.18, "charge": -0.64, "hydrogen_bonds_accepted": 1, "angle_from_the_leaving_atom": 179}], "other_changing_bonds": [{"atoms": "F10–H17", "length_ang": 1.269, "bond_order": 0.3}, {"atoms": "O12–H23", "length_ang": 1.497, "bond_order": 0.21}, {"atoms": "O13–H17", "length_ang": 1.104, "bond_order": 0.53}, {"atoms": "O13–H23", "length_ang": 1.041, "bond_order": 0.62}]}, {"point": "intermediate 1", "what": "an adduct", "molecules": "Si₂H₃O₄F₄⁻ + H₃O⁺ + 2 H₂O", "free_energy_at_25_C_kJ_per_mol": {"ωB97M-V": 20.7, "PBE0-D3(BJ)": 21.9, "r²SCAN-D4": 12.4, "LC-ωPBE-D3(BJ)": 21.6, "ωB97M-V in C-PCM": 27.7}, "energy_without_thermal_terms_by_ωB97M-V_kJ_per_mol": -51.1, "centre": "Si2", "centre's_charge": 1.92, "centre's_neighbours": [{"atoms": "Si2–O5", "group": "O(Si), which leaves", "length_ang": 1.763, "bond_order": 0.49, "charge": -1.04, "hydrogen_bonds_accepted": 0}, {"atoms": "Si2–O1", "group": "OH", "length_ang": 1.684, "bond_order": 0.66, "charge": -0.87, "hydrogen_bonds_accepted": 1, "angle_from_the_leaving_atom": 88}, {"atoms": "Si2–O3", "group": "OH", "length_ang": 1.674, "bond_order": 0.7, "charge": -0.91, "hydrogen_bonds_accepted": 0, "angle_from_the_leaving_atom": 90}, {"atoms": "Si2–O4", "group": "OH", "length_ang": 1.686, "bond_order": 0.66, "charge": -0.87, "hydrogen_bonds_accepted": 1, "angle_from_the_leaving_atom": 89}, {"atoms": "Si2–F10", "group": "F", "length_ang": 1.731, "bond_order": 0.49, "charge": -0.66, "hydrogen_bonds_accepted": 0, "angle_from_the_leaving_atom": 178}]}, {"point": "saddle 2", "what": "Between the two ends of its descents, Si2–O5 breaks and H22 moves from O13 to O5.", "unstable_mode_per_cm": "146i", "that_mode_mostly_changes": ["Si2–O5"], "free_energy_at_25_C_kJ_per_mol": {"ωB97M-V": 40.3, "PBE0-D3(BJ)": 44.5, "r²SCAN-D4": 35.6, "LC-ωPBE-D3(BJ)": 47.1, "ωB97M-V in C-PCM": 51.1}, "energy_without_thermal_terms_by_ωB97M-V_kJ_per_mol": -26.3, "centre": "Si2", "centre's_charge": 1.96, "centre's_neighbours": [{"atoms": "Si2–O5", "group": "O(Si), which leaves", "length_ang": 2.295, "bond_order": 0.2, "charge": -1.03, "hydrogen_bonds_accepted": 1}, {"atoms": "Si2–O1", "group": "OH", "length_ang": 1.646, "bond_order": 0.73, "charge": -0.9, "hydrogen_bonds_accepted": 0, "angle_from_the_leaving_atom": 80}, {"atoms": "Si2–O3", "group": "OH", "length_ang": 1.631, "bond_order": 0.77, "charge": -0.92, "hydrogen_bonds_accepted": 0, "angle_from_the_leaving_atom": 85}, {"atoms": "Si2–O4", "group": "OH", "length_ang": 1.654, "bond_order": 0.71, "charge": -0.89, "hydrogen_bonds_accepted": 1, "angle_from_the_leaving_atom": 81}, {"atoms": "Si2–F10", "group": "F", "length_ang": 1.644, "bond_order": 0.57, "charge": -0.62, "hydrogen_bonds_accepted": 0, "angle_from_the_leaving_atom": 177}], "other_changing_bonds": [{"atoms": "O5–H22", "length_ang": 1.422, "bond_order": 0.24}, {"atoms": "O13–H22", "length_ang": 1.063, "bond_order": 0.59}]}, {"point": "the products' complex", "molecules": "SiH₃O₃F + SiHOF₃ + 3 H₂O", "free_energy_at_25_C_kJ_per_mol": {"ωB97M-V": 3.5, "PBE0-D3(BJ)": 2.0, "r²SCAN-D4": -2.1, "LC-ωPBE-D3(BJ)": 8.6, "ωB97M-V in C-PCM": 7.6}, "energy_without_thermal_terms_by_ωB97M-V_kJ_per_mol": -59.0, "centre": "Si2", "centre's_charge": 2.0, "centre's_neighbours": [{"atoms": "Si2–O5", "group": "OH(Si), which leaves", "length_ang": 3.461, "bond_order": 0, "charge": -0.93, "hydrogen_bonds_accepted": 1}, {"atoms": "Si2–O1", "group": "OH", "length_ang": 1.629, "bond_order": 0.76, "charge": -0.93, "hydrogen_bonds_accepted": 0}, {"atoms": "Si2–O3", "group": "OH", "length_ang": 1.62, "bond_order": 0.79, "charge": -0.94, "hydrogen_bonds_accepted": 0}, {"atoms": "Si2–O4", "group": "OH", "length_ang": 1.619, "bond_order": 0.78, "charge": -0.93, "hydrogen_bonds_accepted": 0}, {"atoms": "Si2–F10", "group": "F", "length_ang": 1.61, "bond_order": 0.61, "charge": -0.59, "hydrogen_bonds_accepted": 0}]}], "barrier": {"at_25_C_kJ_per_mol": {"ωB97M-V": 40.9, "PBE0-D3(BJ)": 44.5, "r²SCAN-D4": 35.6, "LC-ωPBE-D3(BJ)": 47.1, "ωB97M-V in C-PCM": 51.1}, "range_over_the_methods_kJ_per_mol": 15.5, "that_range_as_percent_of_ωB97M-V's_barrier": 38, "by_ωB97M-V_it_runs": "from the separate reactants to saddle 1", "its_parts_by_ωB97M-V_kJ_per_mol": {"energy_in_a_vacuum": -9.6, "the_continuum": -10.8, "zero_point_energy": 6.7, "thermal_enthalpy": -1.9, "minus_T_times_entropy": 56.4}, "the_same_rise_by_the_structures'_B3LYP-D4_kJ_per_mol": 42.8}, "rates": [{"celsius": 25, "barrier_by_ωB97M-V_kJ_per_mol": 40.9, "log10_of_the_rate_per_second_with_1_mol_per_L_of_etchant": {"ωB97M-V": 5.6, "PBE0-D3(BJ)": 5.0, "r²SCAN-D4": 6.6, "LC-ωPBE-D3(BJ)": 4.5, "ωB97M-V in C-PCM": 3.8}, "log10_of_the_dilute_rate_constant_from_the_separate_reactants_by_ωB97M-V_L_per_mol_s": 5.6}, {"celsius": 80, "barrier_by_ωB97M-V_kJ_per_mol": 51.9, "log10_of_the_rate_per_second_with_1_mol_per_L_of_etchant": {"ωB97M-V": 5.2, "PBE0-D3(BJ)": 4.7, "r²SCAN-D4": 6.0, "LC-ωPBE-D3(BJ)": 4.3, "ωB97M-V in C-PCM": 3.7}}], "another_path": {"mechanism": "associative: the centre takes a new group, and the bond breaks afterwards", "points": ["the reactants' complex", {"point": "saddle 3", "what": "Between the two ends of its descents, Si2–F10 forms, H17 moves from F10 to O12, H20 moves from O12 to O13 and H23 moves from O13 to O1.", "unstable_mode_per_cm": "194i", "that_mode_mostly_changes": ["Si2–F10", "F10–H17"], "free_energy_at_25_C_kJ_per_mol": {"ωB97M-V": 46.1, "PBE0-D3(BJ)": 49.5, "r²SCAN-D4": 39.6, "LC-ωPBE-D3(BJ)": 49.8, "ωB97M-V in C-PCM": 53.9}, "energy_without_thermal_terms_by_ωB97M-V_kJ_per_mol": -12.6, "centre": "Si2", "centre's_charge": 1.92, "centre's_neighbours": [{"atoms": "Si2–O5", "group": "O(Si), which leaves", "length_ang": 1.692, "bond_order": 0.58, "charge": -1.03, "hydrogen_bonds_accepted": 0}, {"atoms": "Si2–O1", "group": "OH", "length_ang": 1.647, "bond_order": 0.72, "charge": -0.9, "hydrogen_bonds_accepted": 1, "angle_from_the_leaving_atom": 101}, {"atoms": "Si2–O3", "group": "OH", "length_ang": 1.642, "bond_order": 0.75, "charge": -0.91, "hydrogen_bonds_accepted": 0, "angle_from_the_leaving_atom": 96}, {"atoms": "Si2–O4", "group": "OH", "length_ang": 1.645, "bond_order": 0.74, "charge": -0.91, "hydrogen_bonds_accepted": 0, "angle_from_the_leaving_atom": 97}, {"atoms": "Si2–F10", "group": "F", "length_ang": 2.209, "bond_order": 0.21, "charge": -0.61, "hydrogen_bonds_accepted": 1, "angle_from_the_leaving_atom": 176}], "other_changing_bonds": [{"atoms": "F10–H17", "length_ang": 1.252, "bond_order": 0.31}, {"atoms": "O12–H17", "length_ang": 1.115, "bond_order": 0.51}, {"atoms": "O12–H20", "length_ang": 1.032, "bond_order": 0.64}, {"atoms": "O13–H20", "length_ang": 1.53, "bond_order": 0.19}]}, {"point": "intermediate 2", "what": "an adduct", "molecules": "Si₂H₄O₄F₄ + 3 H₂O", "free_energy_at_25_C_kJ_per_mol": {"ωB97M-V": 11.7, "PBE0-D3(BJ)": 17.2, "r²SCAN-D4": 10.6, "LC-ωPBE-D3(BJ)": 15.3, "ωB97M-V in C-PCM": 15.2}, "energy_without_thermal_terms_by_ωB97M-V_kJ_per_mol": -55.6, "centre": "Si2", "centre's_charge": 1.94, "centre's_neighbours": [{"atoms": "Si2–O5", "group": "O(Si), which leaves", "length_ang": 1.684, "bond_order": 0.6, "charge": -1.02, "hydrogen_bonds_accepted": 0}, {"atoms": "Si2–O1", "group": "OH", "length_ang": 1.67, "bond_order": 0.7, "charge": -0.89, "hydrogen_bonds_accepted": 1, "angle_from_the_leaving_atom": 116}, {"atoms": "Si2–O3", "group": "OH", "length_ang": 1.653, "bond_order": 0.75, "charge": -0.91, "hydrogen_bonds_accepted": 0, "angle_from_the_leaving_atom": 121}, {"atoms": "Si2–O4", "group": "OH₂", "length_ang": 1.837, "bond_order": 0.43, "charge": -0.72, "hydrogen_bonds_accepted": 0, "angle_from_the_leaving_atom": 86}, {"atoms": "Si2–F10", "group": "F", "length_ang": 1.708, "bond_order": 0.51, "charge": -0.63, "hydrogen_bonds_accepted": 0, "angle_from_the_leaving_atom": 91}]}, {"point": "saddle 4", "what": "Between the two ends of its descents, H20 moves from O1 to O11.", "unstable_mode_per_cm": "334i", "that_mode_mostly_changes": ["O1–H20", "O11–H20"], "free_energy_at_25_C_kJ_per_mol": {"ωB97M-V": 26.9, "PBE0-D3(BJ)": 27.7, "r²SCAN-D4": 18.7, "LC-ωPBE-D3(BJ)": 26.6, "ωB97M-V in C-PCM": 36.7}, "energy_without_thermal_terms_by_ωB97M-V_kJ_per_mol": -37.3, "centre": "Si2", "centre's_charge": 1.93, "centre's_neighbours": [{"atoms": "Si2–O5", "group": "O(Si), which leaves", "length_ang": 1.77, "bond_order": 0.49, "charge": -1.04, "hydrogen_bonds_accepted": 0}, {"atoms": "Si2–O1", "group": "OH", "length_ang": 1.708, "bond_order": 0.6, "charge": -0.81, "hydrogen_bonds_accepted": 1, "angle_from_the_leaving_atom": 88}, {"atoms": "Si2–O3", "group": "OH", "length_ang": 1.667, "bond_order": 0.73, "charge": -0.91, "hydrogen_bonds_accepted": 0, "angle_from_the_leaving_atom": 92}, {"atoms": "Si2–O4", "group": "OH", "length_ang": 1.684, "bond_order": 0.67, "charge": -0.89, "hydrogen_bonds_accepted": 1, "angle_from_the_leaving_atom": 89}, {"atoms": "Si2–F10", "group": "F", "length_ang": 1.706, "bond_order": 0.5, "charge": -0.65, "hydrogen_bonds_accepted": 0, "angle_from_the_leaving_atom": 178}], "other_changing_bonds": [{"atoms": "O1–H20", "length_ang": 1.269, "bond_order": 0.36}, {"atoms": "O11–H20", "length_ang": 1.154, "bond_order": 0.47}], "other_imaginary_modes_counted_as_real_per_cm": ["80i"]}, "intermediate 1", "saddle 2", "the products' complex"], "barrier_at_25_C_kJ_per_mol": {"ωB97M-V": 46.1, "PBE0-D3(BJ)": 49.5, "r²SCAN-D4": 39.6, "LC-ωPBE-D3(BJ)": 49.8, "ωB97M-V in C-PCM": 53.9}}, "net_reaction": {"about": "That bond's reaction with the neutral reagent, between separate molecules in the continuum with no explicit water, each at 1 mol/L but for water, which is pure. Against eight measured equilibria, ωB97M-V's net reactions are 28 kJ/mol (109%) too favourable for the four in which HF replaces a borate's OH, and 6 (47%) off on average for the rest. Against the NBS tables (Wagman et al., J. Phys. Chem. Ref. Data 11, Suppl. 2, 1982), ωB97M-V in SMD hydrates a lone HF 14 kJ/mol (43%) too weakly, and a water 4 kJ/mol (16%) too strongly, which by itself makes the side with HF too high.", "smiles": "F + O[Si](O)(O)O[Si](F)(F)F >> O[Si](F)(F)F + O[Si](O)(O)F", "free_energy_at_25_C_kJ_per_mol": {"ωB97M-V": -34.9, "PBE0-D3(BJ)": -33.1, "r²SCAN-D4": -37.2, "LC-ωPBE-D3(BJ)": -32.0, "CCSD(T)": -33.7, "ωB97M-V in C-PCM": -31.2}, "energy_without_thermal_terms_by_ωB97M-V_kJ_per_mol": -23.5}, "other_saddles_or_held_points": {"about": "These are the structures' own B3LYP-D4 energies, with no thermal terms, above the reactants' complex. None is on the paths above.", "list": [{"between": ["the products' complex", "intermediate 2"], "is_a_saddle": true, "energy_kJ_per_mol": 38.4, "changing_bonds_ang": ["Si–O 2.27", "O–H 1.33", "O–H 1.51", "O–H 1.03", "O–H 1.11"]}]}, "starts_in_the_search": 8759, "series": ["Si(OH)₃ bound to another Si through O, in which what changes is the group that leaves", "Si(OH)₃–OSiF₃ with each etchant"], "structures_ang": {"the separate cluster": ["O -0.281 1.280 1.276", "Si -0.908 -0.029 0.536", "O -2.305 0.234 -0.246", "O -1.263 -1.268 1.523", "O 0.275 -0.456 -0.522", "Si 1.671 -0.263 -1.237", "F 1.926 1.240 -1.670", "F 1.758 -1.148 -2.545", "F 2.882 -0.685 -0.307", "H -0.795 1.749 1.951", "H -2.367 0.950 -0.896", "H -0.592 -1.604 2.136"], "the reactants' complex": ["O -1.025 -0.161 -1.348", "Si 0.582 -0.131 -1.612", "O 1.250 1.273 -1.153", "O 1.013 -0.489 -3.139", "O 1.199 -1.394 -0.758", "Si 1.872 -2.204 0.410", "F 1.063 -3.516 0.766", "F 3.338 -2.668 0.027", "F 2.006 -1.359 1.747", "F 0.050 2.380 0.923", "O -0.236 0.594 2.427", "O -2.158 2.112 -0.632", "O -1.439 -1.310 1.152", "H -1.501 0.707 -1.170", "H 0.869 1.740 -0.366", "H 0.757 0.108 -3.858", "H -0.734 -0.157 1.949", "H 0.637 0.235 2.665", "H -0.083 1.481 1.690", "H -2.210 2.801 -1.311", "H -1.430 2.391 -0.032", "H -2.367 -1.433 1.405", "H -1.454 -1.001 0.217"], "saddle 1": ["O -2.765 -1.042 -0.796", "Si -1.408 -0.394 -0.153", "O -0.352 -1.425 0.585", "O -0.788 0.965 -0.832", "O -2.061 0.300 1.227", "Si -2.032 1.566 2.159", "F -2.805 1.288 3.516", "F -2.716 2.843 1.509", "F -0.560 2.012 2.562", "F -0.497 -1.363 -2.018", "O 1.772 -0.039 1.765", "O 2.759 0.573 -0.681", "O 1.829 -1.067 -2.378", "H -2.621 -1.523 -1.625", "H 0.101 -2.039 -0.013", "H -0.363 0.859 -1.695", "H 0.748 -1.224 -2.216", "H 1.381 0.729 2.210", "H 1.002 -0.574 1.470", "H 2.407 0.403 0.235", "H 2.476 1.473 -0.905", "H 2.291 -1.915 -2.258", "H 2.201 -0.403 -1.669"], "intermediate 1": ["O -0.542 1.909 0.934", "Si -0.809 0.359 1.536", "O -2.356 -0.201 1.849", "O 0.510 -0.668 1.752", "O -0.942 -0.205 -0.130", "Si -1.692 -1.318 -0.929", "F -1.031 -1.557 -2.361", "F -1.701 -2.751 -0.229", "F -3.222 -0.997 -1.242", "F -0.645 0.941 3.157", "O 1.803 0.084 -2.146", "O 1.821 -1.638 -0.341", "O 0.724 2.209 -1.397", "H -0.359 2.574 1.614", "H -2.651 -0.055 2.759", "H 0.932 -0.612 2.621", "H 1.259 -0.271 -2.872", "H 1.817 -0.639 -1.370", "H 1.342 0.977 -1.808", "H 2.722 -1.883 -0.080", "H 1.375 -1.287 0.481", "H 0.259 2.119 -0.519", "H 1.385 2.909 -1.280"], "saddle 2": ["O -0.216 -0.528 -2.736", "Si 0.921 -0.122 -1.617", "O 0.839 1.348 -0.915", "O 1.640 -1.353 -0.778", "O -0.815 -0.683 -0.226", "Si -2.278 -0.891 -0.742", "F -2.519 -2.192 -1.640", "F -3.315 -1.070 0.469", "F -2.892 0.320 -1.587", "F 2.194 0.204 -2.606", "O 2.427 -0.455 1.816", "O -0.655 2.354 1.295", "O -0.120 -0.089 2.076", "H 0.058 -0.465 -3.664", "H 0.192 1.551 -0.211", "H 1.006 -1.909 -0.299", "H 0.893 -0.229 2.074", "H 2.810 -1.162 2.358", "H -0.240 3.158 1.647", "H -1.606 2.547 1.262", "H 2.407 -0.808 0.901", "H -0.451 -0.427 1.125", "H -0.280 0.899 1.998"], "the products' complex": ["O 0.113 -0.450 2.790", "Si 1.344 0.065 1.855", "O 1.284 1.635 1.459", "O 1.522 -0.917 0.580", "O -1.791 -0.987 0.833", "Si -1.480 -2.248 -0.076", "F -0.605 -3.312 0.712", "F -2.795 -3.031 -0.515", "F -0.734 -1.903 -1.435", "F 2.617 -0.071 2.831", "O 1.756 0.060 -1.937", "O 0.222 2.109 -0.963", "O -2.215 1.316 -0.087", "H -0.705 -0.664 2.294", "H 0.890 1.902 0.587", "H 1.666 -0.562 -0.333", "H -1.994 -0.043 0.441", "H 2.643 0.296 -2.253", "H 1.397 -0.546 -2.606", "H 0.350 2.962 -1.404", "H 0.739 1.444 -1.479", "H -2.859 1.307 -0.813", "H -1.365 1.638 -0.484"], "saddle 3": ["O -0.040 -0.911 -0.011", "Si 1.231 0.129 -0.133", "O 2.736 -0.505 -0.308", "O 0.888 1.617 -0.746", "O 1.412 0.595 1.484", "Si 0.800 1.392 2.689", "F -0.768 1.630 2.585", "F 1.077 0.684 4.083", "F 1.435 2.846 2.829", "F 1.139 -0.436 -2.266", "O -0.778 -1.434 2.516", "O -0.919 -0.452 -3.433", "O -2.367 -0.472 -1.341", "H -0.642 -2.359 2.778", "H 2.905 -0.868 -1.190", "H 0.782 1.651 -1.708", "H 0.068 -0.438 -2.914", "H -1.724 -1.274 2.655", "H -0.310 -1.141 0.919", "H -1.611 -0.409 -2.669", "H -1.009 0.361 -3.960", "H -2.733 0.393 -1.097", "H -1.572 -0.598 -0.760"], "intermediate 2": ["O 0.255 -0.714 -1.433", "Si 1.228 0.194 -0.424", "O 2.734 -0.303 0.043", "O 0.578 -0.746 1.014", "O 0.496 1.543 0.268", "Si 0.029 2.987 -0.165", "F 1.223 4.023 -0.308", "F -0.759 3.012 -1.543", "F -0.955 3.594 0.922", "F 1.829 1.137 -1.715", "O 1.005 -3.329 0.967", "O -2.479 -0.144 -1.032", "O -1.885 -0.193 1.615", "H 0.393 -0.535 -2.376", "H 3.450 0.000 -0.534", "H -0.384 -0.563 1.288", "H -2.634 0.744 -1.390", "H 0.993 -3.739 1.847", "H 0.725 -1.743 1.012", "H -1.549 -0.355 -1.272", "H 0.320 -3.801 0.465", "H -2.359 -0.917 2.053", "H -2.256 -0.150 0.695"], "saddle 4": ["O 0.944 0.038 0.993", "Si -0.684 0.545 1.082", "O -1.591 0.237 2.446", "O -1.288 1.335 -0.278", "O -1.130 -1.006 0.355", "Si -1.966 -1.913 -0.593", "F -2.740 -1.146 -1.757", "F -1.078 -3.010 -1.335", "F -3.094 -2.742 0.173", "F -0.193 2.023 1.778", "O 1.745 -0.889 -1.094", "O 0.125 0.523 -2.536", "O 2.905 1.580 1.939", "H 1.640 0.662 1.346", "H -2.047 -0.616 2.434", "H -1.224 2.300 -0.222", "H 1.140 -0.424 -1.772", "H -0.447 0.080 -3.182", "H 1.582 -1.845 -1.163", "H 1.374 -0.508 -0.070", "H -0.476 0.860 -1.828", "H 3.743 1.389 1.488", "H 2.759 2.529 1.797"]}, "run_times": ["search by a learned potential (OrbMol-v2) plus a model of solvation, 3 runs (11 to 23 atoms): 83 to 1,703 s each on 16 vCPUs (AMD EPYC, Intel Xeon).", "convergence of saddles, with the descents to their ends, by B3LYP-D4 in C-PCM water, in PySCF, 6 runs (23 atoms): 604 to 1,527 s each on 8 vCPUs (AMD EPYC, Intel Xeon).", "relaxation of the lowest candidates by B3LYP-D4 in C-PCM water, in PySCF, 4 runs (23 atoms): 386 to 674 s each on 8 vCPUs (AMD EPYC, Intel Xeon).", "vibrations by B3LYP-D4 in C-PCM water, in PySCF, 9 runs (12 to 23 atoms): 113 to 981 s each on 16 vCPUs (AMD EPYC, Intel Xeon).", "def2-TZVPD single points in PySCF, in four functionals in SMD water, and in ωB97M-V also in C-PCM and a vacuum, 14 runs (2 to 23 atoms): 11 to 1,115 s each on 4 vCPUs (AMD EPYC, Intel Xeon).", "relaxation of the lowest candidates by B3LYP-D4 in C-PCM water, in PySCF, 5 runs (2 to 12 atoms): 12 to 435 s each on 4 vCPUs (AMD EPYC).", "vibrations by B3LYP-D4 in C-PCM water, in PySCF, 4 runs (2 to 11 atoms): 7 to 113 s each on 4 vCPUs (AMD EPYC).", "search by a learned potential (OrbMol-v2) plus a model of solvation, 3 runs (2 to 8 atoms): 11 to 142 s each on 4 vCPUs (AMD EPYC)."]}